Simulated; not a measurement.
{"formula": "Li2BeSiO4", "space_group": "C222_1", "property": "large polarons", "method": {"name": "r²SCAN, by Fröhlich's model and Feynman's solution of it, from the band masses, the Born charges and the vibrations at Γ", "program": "dft", "known_error": "In our tests on six simple semiconductors and halides, the electrons' coupling lay within 20% of the value that follows from measurements in five (listed by Devreese, arXiv:cond-mat/0004497) and was half of it in CuCl (whose measured phonon we took from memory), and holes, edges of d or f bands and compounds of Pb, Bi or Po weren't tested."}, "notes": ["Masses are in electron masses, at the polar phonons' energy from each band edge, and α is the Fröhlich coupling. The model leaves out short-range forces, which can trap a carrier whatever its α.", "The remaining notes are on the crystal's structure and ground state.", "A real form can lie above another if it is made at high pressure or temperature. DFT can also misrank two forms, as r²SCAN puts rutile above anatase, and hcp Co above bcc.", "The gap in r²SCAN is typically 20 to 30% too narrow, by our tests."], "caution": "Some of these results are doubtful; see the notes after them.", "structure": {"cell": {"a": 6.842, "b": 6.903, "c": 6.091}, "sites": [["Li", "4a", 0.1819, 0, 0], ["Li", "4b", 0, 0.3035, 0.25], ["Be", "4a", 0.8193, 0, 0], ["Si", "4b", 0, 0.68, 0.25], ["O", "8c", 0.0307, 0.1861, 0.5332], ["O", "8c", 0.1868, 0.466, 0.7808]], "relaxed_in": "r²SCAN", "starting_structure": "a calculated one from the Materials Project"}, "values": {"electron_frohlich_coupling": 2.01, "electron_polaron_binding_meV": 206, "electron_polaron_mass_m_e": 0.87, "hole_frohlich_coupling": 4.26, "hole_polaron_binding_meV": 455, "hole_polaron_mass_m_e": 9.5, "mean_longitudinal_polar_phonon_meV": 100}, "ground_state": {"method": "r²SCAN", "program": "dft", "energy_above_hull_meV_per_atom": 7, "magnetic_order": "none"}, "notes_on_the_results": {"notes": ["ε∞ is 2.63 and ε₀ is 6.39, and 1/ε∞ − 1/ε₀, as a mean over directions, is 0.222. The longitudinal polar modes that screen most lie between 53 and 134 meV.", "Electrons, at Γ: the conductivity mass is 0.59, and α uses ⟨√m⟩² = 0.58. Summed over the polar modes, α is 2.01, and with a mean phonon of 100 meV the length √(ħ/2mω) is 8.1 Å. The polaron is bound by 206 meV, and its mass is 0.87.", "Holes, at Γ: the conductivity mass is 3.2, and α uses ⟨√m⟩² = 2.6. Summed over the polar modes, α is 4.26, and with a mean phonon of 100 meV the length √(ħ/2mω) is 3.8 Å. The polaron is bound by 455 meV, and its mass is 9.5. So heavy a carrier, with so short a length, may really be a small polaron, which this model doesn't describe.", "Each band within 0.12 eV of an edge is calculated out to 0.4 Å⁻¹ from it, and interpolated smoothly between the calculated directions. The conductivity mass is from the carriers' mean squared speed in those bands, by Boltzmann's weights. Their kT is set to two fifths of the phonons' energy, so that a parabolic band's current would be carried at that energy.", "For the coupling and the range of masses, a band is taken as a parabola in each direction, which understates α and the polaron's mass where it flattens further out. Where it doesn't reach the phonons' energy, the parabola is fitted where it comes nearest to that, and is rough. In the coupling, a split-off band counts by its Boltzmann factor at 300 K, or is left out if it's over 0.04 eV away and flat in some direction. A polaron's mass is the conductivity mass times the factor that Feynman's whole solution gives for the ellipsoid that best fits its band.", "The remaining notes are on the crystal's structure and ground state.", "The crystal lies 7 meV per atom above another structure of this formula, one from the Materials Project in space group Pc."]}, "run_times": {"this_property": ["r²SCAN DFPT Γ-point phonons, permittivity and Born charges with their ground state (16 atoms, 72 k-points, further k-points of its own for the field's response): 30 s on 16 vCPUs (Intel Xeon).", "r²SCAN single point with band energies, 2 runs (16 atoms, 72 k-points): 11 s (bands at 8 k-points) and 20 s (bands at 56 k-points) on 4 vCPUs (Intel Xeon).", "Together these used 10 vCPU-minutes."]}}